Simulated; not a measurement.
{"formula": "LaAu2F8", "space_group": "I422", "property": "phonon spectrum", "method": {"name": "harmonic phonons by finite displacements in r²SCAN", "program": "Our DFT code for the forces and phonopy 4.13 for the interpolation, with our own scripts for the force constants and sums", "known_error": "In our tests of r²SCAN, 11 of 136 crystals with a measured structure had an imaginary mode, and in 7 crystals whose lowest mode was at 20i to 73i cm⁻¹, VASP's lay within 9 cm⁻¹ of it."}, "notes": ["The force constants are from frozen waves at 4 distinct wavevectors, on a superlattice that is at least 11 Å across.", "The electrons are smeared by 0.15 eV, which weakens any anomaly that comes from the Fermi surface.", "The zone's boundary is listed only where a wave doubles the cell.", "The k-points can move a metal's low modes far: in our tests a denser mesh raised one by half in one metal, and made a large imaginary one real in another.", "The spectrum is that of this magnetic state, and weak moments that the real metal lacks could hide an instability.", "The dispersion's lines are in the reciprocal axes of the conventional cell, and run from Γ up to the wave that doubles the primitive cell. A point with * is interpolated, which is least sure for the lowest branches, and can make a real mode imaginary.", "A negative frequency is an imaginary one.", "Wavevectors q are in the reciprocal axes of the conventional cell.", "The values leave out spin–orbit coupling.", "The remaining notes are on the crystal's structure and ground state.", "Without a U, r²SCAN can turn an insulating oxide or halide with moments into a metal.", "r²SCAN can give a metal moments that are too large, or that the real one lacks, and can choose the wrong order."], "caution": "Some of these results are doubtful; see the notes after them.", "values": {"has_imaginary_modes": true, "most_imaginary_frequency_cm-1": -309, "most_imaginary_at": "q = (0, 0, 1)", "highest_frequency_cm-1": 563, "optical_frequencies_at_gamma_cm-1": [-232, 46, 79, 79, 88, 88, 121, 128, 128, 167, 174, 174, 174, 186, 190, 225, 225, 229, 236, 256, 261, 261, 286, 396, 396, 470, 471, 475, 475, 532], "frequencies_at_zone_boundary_cm-1": {"q = (0, 0, 1)": [-309, -108, 44, 44, 52, 60, 60, 75, 89, 89, 110, 110, 135, 171, 177, 177, 190, 191, 207, 210, 242, 242, 251, 251, 254, 267, 312, 390, 390, 484, 484, 486, 563], "q = (1/2, 1/2, 0)": [-188, -146, 38, 56, 57, 63, 65, 77, 83, 83, 105, 109, 138, 169, 171, 175, 191, 204, 211, 218, 233, 234, 237, 254, 265, 273, 313, 383, 426, 470, 475, 486, 525], "q = (1/2, 0, 1/2)": [-166, -64, 32, 41, 58, 65, 72, 74, 78, 104, 107, 109, 133, 167, 172, 174, 192, 200, 212, 215, 226, 230, 246, 253, 270, 299, 308, 396, 409, 473, 473, 490, 533]}, "dispersion_cm-1": {"(ζ, 0, 0)": {"ζ = 0": [-232, 0, 0, 0, 46, 79, 79, 88, 88, 121, 128, 128, 167, 174, 174, 174, 186, 190, 225, 225, 229, 236, 256, 261, 261, 286, 396, 396, 470, 471, 475, 475, 532], "ζ = 1/2*": [-162, -90, 36, 50, 51, 64, 68, 78, 86, 92, 104, 115, 137, 161, 175, 183, 192, 195, 213, 213, 223, 236, 237, 255, 272, 286, 320, 400, 402, 474, 482, 485, 533], "ζ = 1": [-309, -108, 44, 44, 52, 60, 60, 75, 89, 89, 110, 110, 135, 171, 177, 177, 190, 191, 207, 210, 242, 242, 251, 251, 254, 267, 312, 390, 390, 484, 484, 486, 563]}, "(ζ, ζ, 0)": {"ζ = 0": [-232, 0, 0, 0, 46, 79, 79, 88, 88, 121, 128, 128, 167, 174, 174, 174, 186, 190, 225, 225, 229, 236, 256, 261, 261, 286, 396, 396, 470, 471, 475, 475, 532], "ζ = 1/4*": [-200, 27, 35, 44, 52, 71, 76, 86, 91, 101, 118, 132, 154, 166, 171, 181, 193, 202, 217, 218, 229, 235, 236, 260, 265, 281, 362, 391, 425, 470, 475, 479, 530], "ζ = 1/2": [-188, -146, 38, 56, 57, 63, 65, 77, 83, 83, 105, 109, 138, 169, 171, 175, 191, 204, 211, 218, 233, 234, 237, 254, 265, 273, 313, 383, 426, 470, 475, 486, 525]}, "(0, 0, ζ)": {"ζ = 0": [-232, 0, 0, 0, 46, 79, 79, 88, 88, 121, 128, 128, 167, 174, 174, 174, 186, 190, 225, 225, 229, 236, 256, 261, 261, 286, 396, 396, 470, 471, 475, 475, 532], "ζ = 1/2*": [-271, 18, 32, 33, 50, 67, 78, 86, 95, 106, 115, 117, 168, 172, 174, 178, 181, 201, 213, 222, 229, 237, 255, 256, 258, 280, 364, 381, 399, 476, 477, 487, 560], "ζ = 1": [-309, -108, 44, 44, 52, 60, 60, 75, 89, 89, 110, 110, 135, 171, 177, 177, 190, 191, 207, 210, 242, 242, 251, 251, 254, 267, 312, 390, 390, 484, 484, 486, 563]}}, "density_of_states": {"bin_width_cm-1": 40, "percent_of_modes": [3, 16, 11, 4, 14, 14, 10, 4, 1, 4, 3, 5, 4, 3, 0], "percent_imaginary": 5.0}, "mean_frequency_cm-1": null, "zero_point_energy_meV_per_atom": null, "vibrational_entropy_J_per_K_mol_atoms": null, "isochoric_heat_capacity_J_per_K_mol_atoms": null}, "structure": {"cell": {"a": 5.736, "c": 11.115}, "sites": [["La", "2a", 0, 0, 0], ["Au", "4d", 0, 0.5, 0.25], ["F", "16k", 0.1635, 0.3124, 0.8781]], "relaxed_in": "r²SCAN", "starting_structure": "a calculated one from the Alexandria database"}, "ground_state": {"method": "r²SCAN", "program": "our DFT code", "energy_above_hull_meV_per_atom": 95, "magnetic_order": "ferromagnetic", "kind_of_order_is_decided_in_this_method": false}, "notes_on_the_results": {"notes": ["The imaginary modes weren't calculated again with more k-points, although too few can make one where the bands are steep.", "There are imaginary modes at 4 of the 4 wavevectors that were calculated. The lowest calculated mode is 309i cm⁻¹ at the zone-boundary point q = (0, 0, 1). It has 100% of its kinetic energy on F. F moves furthest. So in r²SCAN the crystal would distort at 0 K, but that functional can invent such a mode in a magnetic metal. In our test it gave a stable ferromagnet (hcp Co) a mode of about 250i cm⁻¹ in two codes, where PBEsol has a real one at 266 cm⁻¹.", "The sums over the modes don't count as values, since they need every mode to be real. With every imaginary mode, which is 5.0% of all, taken as a real one of the same size, the sums over the zone give a mean frequency of 216 cm⁻¹, a zero-point energy of 40.2 meV per atom, and at 298 K an entropy of 31.4 and a heat capacity of 22.2 J/(K·mol of atoms). The lowest gap in the spectrum runs from 490 to 525 cm⁻¹.", "It's calculated as a metal, without LO–TO splitting, so if the real crystal has a gap, the top of each band of modes may be too low.", "The forces are those of its calculated ferromagnetic order at 0 K.", "The remaining notes are on the crystal's structure and ground state.", "The magnetic order is undecided, since the lowest states are too close to rank with confidence.", "The ground state's Fermi level lies about 0.3 eV above a gap of about 1.6 eV, with 1 electron between them for every 11 atoms, and about 0.2 eV below a gap of about 0.4 eV, with 1 hole between them for every 11 atoms."]}, "run_times": {"this_property": ["Our DFT code, r²SCAN single point, 42 runs (spin-polarised): from 26 s (11 atoms, 8×8×8 k-mesh) to 3.9 min (22 atoms, 256 k-points) on 16 vCPUs, summing to 89 min.", "phonopy, phonon spectrum and thermal properties from given force constants (11 atoms): 2 s on 4 vCPUs (AMD EPYC).", "phonopy, phonon density of states from given force constants (11 atoms): 2 s on 4 vCPUs (AMD EPYC).", "phonopy, phonon dispersion from given force constants (11 atoms): 2 s on 4 vCPUs (AMD EPYC).", "Together these used 24 vCPU-hours."]}}